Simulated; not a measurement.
{"formula": "CaNiGa2", "space_group": "Cmcm", "property": "phonon-limited electrical resistivity", "method": {"name": "Harmonic phonons and their coupling to the electrons by linear response in r²SCAN, without spin–orbit coupling, and then the Boltzmann equation, whose result our own script scales to the converged plasma energy", "program": "dft", "known_error": "In our tests it gave 0.35 to 1.6 times the measured resistivities of 37 compounds, and typically 0.85 times."}, "notes": ["The mesh of phonons stands for a supercell 12 Å wide. The electrons' smearing of 0.4 eV, with which the phonons were calculated, can hide a weak charge-density wave. For the sums over the Fermi surface, the phonons and their coupling were interpolated onto a much denser mesh.", "The resistivity that is given without an axis is the inverse of the conductivity's mean over directions, the mean free path is a mean too, and the plasma energy a root mean square.", "In our tests on 20 superconductors, λ in r²SCAN was typically 1.5 times the value inferred from experiment."], "caution": "Some of these results are doubtful; see the notes after them.", "values": {"resistivity_300K_microohm_cm": 18, "resistivity_by_axis_300K_microohm_cm": {"a": 16, "b": 33, "c": 13}, "resistivity_rise_300K_percent_per_K": 0.36, "resistivity_77K_microohm_cm": 3.0, "resistivity_of_8nm_wire_along_best_of_three_axes_300K_microohm_cm": 23, "current_weighted_mean_free_path_300K_nm": 7.6, "drude_lifetime_300K_fs": 11, "electronic_thermal_conductivity_by_wiedemann_franz_300K_W_per_m_K": 41, "plasma_energy_eV": 5.0, "plasma_energy_by_axis_eV": {"a": 5.2, "b": 3.9, "c": 5.8}, "root_mean_square_fermi_speed_1e6_m_per_s": 0.63, "states_of_both_spins_at_fermi_level_per_eV_per_atom": 0.44, "electron_phonon_coupling_lambda": 0.39, "transport_electron_phonon_coupling": 0.39, "phonon_energy_below_which_half_of_the_transport_coupling_lies_meV": 15, "phonon_energy_below_which_half_of_the_resistivity_at_77K_lies_meV": 13}, "structure": {"cell": {"a": 4.012, "b": 10.402, "c": 6.889}, "sites": [["Ca", "4c", 0, 0.055, 0.25], ["Ni", "4c", 0, 0.7815, 0.25], ["Ga", "8f", 0, 0.3345, 0.0574]], "relaxed_in": "r²SCAN", "starting_structure": "a measured one from the Crystallography Open Database"}, "ground_state": {"method": "r²SCAN", "program": "dft", "energy_above_hull_meV_per_atom": 5, "magnetic_order": "none"}, "notes_on_the_results": {"notes": ["In μΩ cm, the resistivity is 1207 times the transport coupling, λ_tr, over the square of the plasma energy in eV, times 0.97 for how fully 300 K excites the phonons, and times 0.99 for the rest: the current favours the states that scatter least, and the bands change within kT of the Fermi level. The rise with temperature and the value at 77 K are by Ziman's formula, which at 77 K lay 10 to 80% above the full Boltzmann equation in our tests.", "The wire is a square one along c, the best of three directions at right angles, whose walls scatter every electron diffusely. Wires in other directions may differ: in our two tests on cubic metals, they gave up to 7% more in NiAl, and about twice as much in ReO₃.", "The mean free path isn't scaled to the converged plasma energy, and its convergence with the mesh for the Fermi surface wasn't checked. With an eighth of the points on the mesh for the Fermi surface, the resistivity comes out within 1%, and the wire's differs by under 1%. The full mesh's density of states is within 3% of the converged one. The phonons' own mesh wasn't refined. At q = (0, 0, 0.5), q = (0, 1, 0.5) and q = (0.5, 0.5, 0) in the reciprocal axes of the cell that is given, where a distortion would double the primitive cell, the phonons are merely interpolated, so an instability there could be missed."]}, "run_times": {"this_property": ["r²SCAN single point, 2 runs (8 atoms): 5 s (72 k-points) and 14 s (600 k-points) on 4 vCPUs.", "r²SCAN relaxation (8 atoms, 300 k-points, 4 steps): 19 s on 4 vCPUs (Intel Xeon 6975P-C).", "r²SCAN DFPT electron–phonon coupling with its ground state, Boltzmann resistivity and Eliashberg equations (8 atoms, 324 k-points, 12-point q-mesh, 6,144-point fine k- and q-mesh): 67 min on 60 vCPUs (Intel Xeon).", "Together these used 67 vCPU-hours."]}}